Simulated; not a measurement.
{"formula": "RuO(SO4)", "space_group": "C2/c", "property": "Bader charges", "method": {"name": "r²SCAN, with Bader's analysis of the density", "program": "our DFT code", "known_error": "In our tests on over 100 crystals, our DFT code's and VASP's mean charges of an element differed by 0.01 e in the median, and by about 0.3 e at most, in perchlorates, where our DFT code's match a calculation with all the electrons."}, "notes": ["Sites are numbered by element in the order of the structure's list, and are given only where an element's atoms differ by 0.05 e or more.", "A Bader charge is not an oxidation state: in a salt it's usually smaller, and in an alloy it also counts how the atoms share the space.", "Our own script averages the atoms' charges, and gives any maximum of the density on a bond between two like atoms of a non-metal or metalloid to those atoms.", "The remaining notes are on the crystal's structure and ground state.", "r²SCAN can choose the wrong magnetic order, or give one to a crystal that really has none."], "caution": "The crystal's structure or ground state is in some doubt; see the notes after the results.", "values": {"mean_charges_e": {"Ru": 1.98, "S": 4.09, "O": -1.21}, "charges_of_unlike_sites_e": {"O1": -0.82, "O2": -1.32, "O3": -1.3}, "mean_basin_volumes_Å3": {"Ru": 11.0, "S": 3.5, "O": 13.2}}, "structure": {"cell": {"a": 7.299, "b": 7.083, "c": 7.156, "beta": 119.5}, "sites": [["Ru", "4a", 0, 0, 0], ["S", "4e", 0, 0.3949, 0.25], ["O", "4e", 0, 0.9433, 0.25], ["O", "8f", 0.0139, 0.2803, 0.4292], ["O", "8f", 0.1807, 0.4734, 0.8326]], "relaxed_in": "r²SCAN", "starting_structure": "a calculated one from the Alexandria database"}, "ground_state": {"method": "r²SCAN", "program": "our DFT code", "energy_above_hull_meV_per_atom": 9, "magnetic_order": "antiferromagnetic"}, "notes_on_the_results": {"notes": ["The remaining notes are on the crystal's structure and ground state.", "The crystal lies 9 meV per atom above another structure of this formula, one from our own calculations in space group C2/c too but with its atoms arranged differently.", "Without a U, the gap in r²SCAN of a compound with moments on an open d shell can be several times too narrow.", "The ground state leaves out spin–orbit coupling, which is strong on Ru, and can change or remove the moments, and with them the order and any gap."]}, "run_times": {"this_property": ["Our DFT code, r²SCAN single point with Bader charges (28 atoms, 120 k-points, spin-polarised): 56 s on 16 vCPUs (Intel Xeon)."]}}